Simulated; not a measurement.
{"title": "Diffusion of Ca through hexagonal MoC, by Mo vacancies", "series": ["Ca in conducting carbides, on a metal's site", "Guests in hexagonal MoC, on the Mo site"], "method": "Plane-wave PAW DFT in our DFT code, in a neutral periodic cell of the ideal crystal, of fixed size, at 0 K, with no zero-point energy or spin–orbit coupling. The learned potential PET-OMat-S 1.0 proposed starting structures, and gives none of the values. r²SCAN relaxed them with quicker settings: a 2×2×2 k-mesh, a smearing of 0.2 eV, coarser grids, larger cores for a host's late metals, and plane waves that fade out around 390 eV. r²SCAN's energies are single points at those structures, on a 6×6×6 mesh (interpolated from a coarser one) with that cutoff at 450 eV and a search for lower electronic and magnetic states, and are extrapolated from a smearing of 0.1 eV to none. PBEsol, RPBE and optB86b-vdW gave single points on the coarse mesh, with spin only where r²SCAN has moments and with those structures stretched to each one's own lattice, and take r²SCAN's correction for the mesh.", "search": "The potential found 26 forms and tried 113 paths between them. r²SCAN then made 26 relaxations, screened the saddles that could matter by single points, and made 15 climbing-image elastic bands, from bent starts. No saddle's vibrations were calculated. The search allows one vacancy, within 5.1 Å of the guest, and at most one host atom on a wrong site, so it leaves out clusters of vacancies. This is diffusion through the perfect lattice, while in a real film grain boundaries are often much faster.", "definitions": "The migration barrier is the highest saddle of the lowest path found on which the guest can travel without end, over the defect's lowest form. The pair has to travel as a whole, so the vacancy must also get round the guest, or leave it and come back. A binding energy is positive where the two attract. The activation energies are the highest saddle over the lone guest on its site, with and without the cost of making the vacancy, and hold at low temperature while few guests are paired. But where a vacancy costs less than the binding energy, most guests on these sites are paired in equilibrium, so the one with equilibrium vacancies counts from the pair, and equals the migration barrier. Clusters aren't allowed for. A guest that prefers another sort of site has to pay that difference too. A removed host atom goes to a reservoir at either of two limits. Each is where the host meets that pure element (body-centred cubic Mo; diamond) or, if that comes first, where the other element's vacancies cost nothing. Each method has its own limits, which are named as in r²SCAN. These are outer bounds, which ignore antisites, the host's other compounds and any that the guest would form. A relaxation volume is by how much the defect would swell the crystal at a fixed shape (which the bulk modulus also assumes), and directions are on the conventional cell's three axes.", "known_errors": "Against measurements, the main method's activation energies with equilibrium vacancies, taken at a pure element's chemical potential or midway between the two and not at these records' narrower limits, were 51% off on average (2.25 eV, and at worst 101% too high, for Mo in MoSi₂) for 10 cases in TiC, ZrC, NbC, NiAl, MoSi₂, TiSi₂, CoSi₂ and TiN, and 9 were too high. That misses our mark for the values. The other functionals erred alike. The cell's size and the search's limits explain a part. The rest, which wasn't tested, is probably that real samples are off stoichiometry, and diffuse by clusters of defects or along boundaries. So diffusion in a real film may be many decades faster. The barrier wasn't checked apart from the other terms. In tests, a final mesh 1.6 times as dense moved 9 barriers by 0.01 eV on average (0.4% of their size, and 0.03 eV at most), and 21 vacancies' formation energies by 0.03 eV on average (1.4% of their size, and 0.13 eV at most). Cells of twice the size moved 14 barriers by 0.09 eV on average (3.0% of their size, and 0.39 eV at most), and 12 vacancies' formation energies by 0.07 eV on average (2.3% of their size, and 0.29 eV at most). VASP in our DFT code's place moved 7 barriers by 0.01 eV on average (0.3% of their size, and 0.02 eV at most), and 4 vacancies' formation energies by 0.01 eV on average (0.3% of their size, and 0.02 eV at most). The search can miss a lower path or form. Of 53 routes that a test searched again, twice as hard and with other potentials, 4 ended with a saddle or a resting form over 0.1 eV lower, and 2 with one that much higher, by up to 23% of the barrier. Binding energies are less sure in proportion. The denser mesh moved 7 of them by 0.03 eV on average (9% of their size, and 0.06 eV at most), and the larger cells moved 10 by 0.04 eV (10%, and 0.14 eV at most).", "doubts": ["Some of these results are doubtful; see the notes after them."], "host": {"name": "hexagonal MoC", "structure": "WC type", "space_group": "P-6m2 (187)", "r²SCAN lattice constants, Å": [2.912, 2.912, 2.817], "r²SCAN bulk modulus, GPa": 365, "supercell": "128 sites, at least 11.27 Å from their images", "formation energy, eV per atom": {"r²SCAN": -0.21, "PBEsol": -0.23, "RPBE": -0.18, "optB86b-vdW": -0.23}, "r²SCAN mean Bader charges, e": {"Mo": 1.34, "C": -1.34}, "r²SCAN chemical potentials, in eV from the pure elements'": {"Mo-rich": {"Mo": 0.0, "C": -0.43}, "C-rich": {"Mo": -0.43, "C": 0.0}}}, "values": {"migration barrier, eV": {"r²SCAN": 3.81, "PBEsol": 4.36, "RPBE": 3.82, "optB86b-vdW": 3.95}, "vacancy's formation energy, eV": {"against pure Mo": {"r²SCAN": 5.99, "PBEsol": 6.28, "RPBE": 5.59, "optB86b-vdW": 6.09}, "Mo-rich": {"r²SCAN": 5.99, "PBEsol": 6.28, "RPBE": 5.59, "optB86b-vdW": 6.09}, "C-rich": {"r²SCAN": 5.56, "PBEsol": 5.83, "RPBE": 5.22, "optB86b-vdW": 5.64}}, "activation energy with equilibrium vacancies, eV": {"Mo-rich": {"r²SCAN": 8.24, "PBEsol": 8.75, "RPBE": 7.82, "optB86b-vdW": 8.47}, "C-rich": {"r²SCAN": 7.81, "PBEsol": 8.3, "RPBE": 7.46, "optB86b-vdW": 8.02}}, "binding energy of the lowest pair, eV": {"r²SCAN": 1.57, "PBEsol": 1.89, "RPBE": 1.58, "optB86b-vdW": 1.57}, "activation energy at a fixed concentration of vacancies, eV": {"r²SCAN": 2.24, "PBEsol": 2.47, "RPBE": 2.24, "optB86b-vdW": 2.39}, "r²SCAN binding energy of a pair 5.04 Å apart, partly with the quicker settings, eV": 0.18, "the path's highest hop that moves the guest": {"in which": "the guest moves 2.43 Å", "its top over the lowest pair, eV": {"r²SCAN": 1.11, "PBEsol": 1.52, "RPBE": 1.21, "optB86b-vdW": 1.25}}, "directions": "That barrier is for travel within the (0 0 1) plane or any equivalent. A vacancy that goes further than 5.1 Å from the guest wasn't tried, and might open more directions at that barrier.", "migration barrier in all three dimensions (an upper bound), eV": {"r²SCAN": 3.99, "PBEsol": 4.43, "RPBE": 3.84, "optB86b-vdW": 4.05}, "agreement": "r²SCAN, PBEsol, RPBE and optB86b-vdW put the migration barrier from 3.81 to 4.36 eV, a spread of 14% of r²SCAN's value."}, "rates": {"about": "Each is log₁₀ of a rate in s⁻¹, as ν exp(−E/kT) with that functional's energy. ν is 4.3 THz, the frequency in a sine-shaped well of the limiting hop's r²SCAN height, length and mass. That leaves out the entropy and the number of equivalent hops, which can add two or more decades, and an error of 0.1 eV is 0.75 decades at 400 °C.", "one pair's passages over the highest saddle": {"100 °C": {"r²SCAN": -38.8, "PBEsol": -46.2, "RPBE": -38.9, "optB86b-vdW": -40.8}, "400 °C": {"r²SCAN": -15.9, "PBEsol": -20.0, "RPBE": -16.0, "optB86b-vdW": -17.0}, "800 °C": {"r²SCAN": -5.3, "PBEsol": -7.8, "RPBE": -5.3, "optB86b-vdW": -5.9}}}, "the lowest form, in r²SCAN": {"form": "The guest is on a site of Mo, 0.59 Å from its centre. Empty or shared sites: C (1.8 Å from the guest), C (1.8 Å from the guest), Mo (2.3 Å from the guest). An atom of C (2.6 Å from the guest) lies off the sites, 1.49 Å from an atom of C. An atom of C (3.0 Å from the guest) lies off the sites, 1.52 Å from an atom of C.", "guest's nearest atoms' distances, Å": {"C": [2.44, 2.46, 2.62, 2.63, 2.63, 3.05, 3.16], "Mo": [2.67, 2.83, 2.9, 2.92, 3.14]}, "guest's Bader charge, e": 1.25, "guest's Bader volume, Å³": 11.3, "guest's moment, μB": 0.0, "relaxation volume, Å³": 0.9, "atoms around the guest (x y z from it, Å)": "C -1.89 -0.44 1.48; C -1.92 -0.44 -1.47; C 1.77 -1.88 -0.48; C -0.38 2.15 -1.46; C -0.37 2.15 1.48; Mo 2.64 0.40 0.01; Mo -1.88 -2.11 -0.02; Mo -0.44 0.49 -2.82; Mo -0.41 0.46 2.85; C 1.20 -2.72 0.66; Mo 1.07 2.95 0.01; C -0.19 -2.87 1.31; Mo -3.29 0.43 0.01; C -0.51 -2.95 -1.48; Mo -1.82 2.95 0.02"}, "the highest saddle, in r²SCAN": {"on a hop in which": "an atom of Mo moves 2.83 Å", "that atom's nearest atoms' distances, Å": {"C": [1.96, 1.96, 2.4, 2.4, 2.49, 2.49], "Mo": [2.45]}, "guest's nearest atoms' distances, Å": {"C": [2.27, 2.27, 2.34, 2.34, 2.46, 2.46], "Mo": [2.84, 2.84, 2.84, 2.86]}, "guest's Bader charge, e": 1.26, "guest's Bader volume, Å³": 9.9, "guest's moment, μB": 0.0, "relaxation volume, Å³": 7.5, "atoms around the guest (x y z from it, Å)": "C 1.53 -0.54 1.59; C 1.53 -0.54 -1.59; C -1.67 -0.67 1.50; C -1.67 -0.67 -1.50; C -0.05 1.96 1.49; C -0.05 1.96 -1.49; Mo -1.63 -2.32 0.00; Mo -0.07 0.23 2.83; Mo -0.07 0.23 -2.83; Mo 2.85 0.22 0.00; Mo -3.04 0.22 0.00; Mo 1.40 2.75 0.00; Mo -1.49 2.70 0.00; C -0.19 -3.06 -1.47; C -0.19 -3.06 1.47"}, "path": {"about": "Energies here are r²SCAN's with the quicker settings, over form A, which is the lowest with the final ones. These hops can be repeated without end, and each round advances the guest by 2.52 Å along [1 -1 0] on average.", "forms": {"A": {"energy, eV": 0.0, "form": "The guest is on a site of Mo, 0.59 Å from its centre. Empty or shared sites: C (1.8 Å from the guest), C (1.8 Å from the guest), Mo (2.3 Å from the guest). An atom of C (2.6 Å from the guest) lies off the sites, 1.49 Å from an atom of C. An atom of C (3.0 Å from the guest) lies off the sites, 1.52 Å from an atom of C."}, "B": {"energy, eV": 0.84, "form": "The guest is on a site of Mo, 0.61 Å from its centre. Empty or shared sites: C (1.7 Å from the guest), Mo (2.3 Å from the guest). An atom of C (2.8 Å from the guest) lies off the sites, 1.45 Å from an atom of C."}, "C": {"energy, eV": 0.78, "form": "The guest is on a site of Mo, 0.24 Å from its centre. Empty site: Mo (2.7 Å from the guest)."}, "D": {"energy, eV": 1.39, "form": "The guest is on a site of Mo, 0.03 Å from its centre. Empty site: Mo (5.0 Å from the guest)."}}, "hops": [{"from": "A", "to": "B", "in which": "an atom of C moves 1.94 Å and an atom of C moves 1.78 Å", "top, eV": 2.5}, {"from": "B", "to": "C", "in which": "an atom of C moves 1.51 Å", "top, eV": 1.54}, {"from": "C", "to": "D", "in which": "an atom of Mo moves 2.83 Å", "top, eV": 3.8}, {"from": "D", "to": "C", "in which": "an atom of Mo moves 2.83 Å", "top, eV": 3.8}, {"from": "C", "to": "C", "in which": "an atom of Mo moves 2.9 Å", "top, eV": 3.25}, {"from": "C", "to": "C", "in which": "the guest moves 2.43 Å", "top, eV": 1.1}, {"from": "C", "to": "B", "in which": "an atom of C moves 1.51 Å", "top, eV": 1.54}, {"from": "B", "to": "A", "in which": "an atom of C moves 1.94 Å and an atom of C moves 1.78 Å", "top, eV": 2.5}]}, "notes_on_the_results": {"doubts": ["The host's atoms are arranged otherwise in the lowest pair than round the lone vacancy. The other methods take r²SCAN's choice for each, which may itself make their binding energies differ."]}, "run_times": ["r²SCAN relaxation of the perfect supercell, in our DFT code (128 atoms): 54 s on 16 vCPUs (AMD EPYC).", "r²SCAN single points at the full cutoff, on the fine mesh with a search for lower electronic states, and on the coarse mesh, in our DFT code, 2 runs (127 to 128 atoms): 450 to 935 s each on 16 vCPUs (AMD EPYC, Intel Xeon).", "single points in PBEsol, RPBE, optB86b-vdW, in our DFT code, 2 runs (127 to 128 atoms): 96 to 112 s each on 8 vCPUs (AMD EPYC).", "relaxations of a reference crystal or molecule in each functional, in our DFT code, 8 runs (1 to 8 atoms): 5 to 19 s each on 8 vCPUs (AMD EPYC, Intel Xeon 6975P-C).", "a search for forms and paths with the learned potential PET-OMat-S 1.0, which only proposes structures (127 atoms): 1,111 s on 8 vCPUs (AMD EPYC).", "a stretch of the search for the lowest path, which is many r²SCAN relaxations and elastic bands, in our DFT code (127 atoms): 460 s on one H100.", "r²SCAN single points at the full cutoff, on the fine mesh with a search for lower electronic states, and on the coarse mesh, in our DFT code, 6 runs (127 to 128 atoms): 30 to 90 s each on one H100.", "single points in PBEsol, RPBE, optB86b-vdW, in our DFT code, 2 runs (127 to 128 atoms): 25 to 28 s each on one H100.", "a search for single sites' forms with the learned potential PET-OMat-S 1.0, which only proposes structures, 2 runs (127 to 128 atoms): 78 to 419 s each on 4 vCPUs (AMD EPYC).", "r²SCAN relaxations of one site, in our DFT code, 2 runs (127 to 128 atoms): 109 to 503 s each on 8 vCPUs (AMD EPYC, AMD EPYC 9755)."]}